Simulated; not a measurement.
{"formula": "LiBaP", "space_group": "P6_3/mmc", "property": "electric field gradients and quadrupole couplings", "method": {"name": "r²SCAN+rVV10", "program": "dft", "known_error": "In our tests on 74 crystals, 83 quadrupole couplings of various elements lay typically 10% from the measured ones, and within 25% four times in five, though small ones can be far off."}, "notes": ["The gradients are for atoms at rest. Vzz is the tensor's principal value of largest size. A coupling is the size of eQVzz/h, for the isotope's tabulated quadrupole moment Q (Stone, IAEA, INDC(NDS)-0833, 2021).", "The remaining notes are on the crystal's structure and ground state.", "The gap in r²SCAN+rVV10 is typically 20 to 30% too narrow, by our tests."], "values": {"sites": {"Li": {"Vzz_1e21_V_per_m2": 0.38, "asymmetry": 0.0, "Vzz_axis": "along c", "isotope": "7Li", "quadrupole_coupling_size_MHz": 0.368, "highest_NQR_line_MHz": 0.184}, "Ba": {"Vzz_1e21_V_per_m2": -4.58, "asymmetry": 0.0, "isotope": "137Ba", "quadrupole_coupling_size_MHz": 26.1, "highest_NQR_line_MHz": 13.1}, "P": {"Vzz_1e21_V_per_m2": 0.52, "asymmetry": 0.0}}}, "structure": {"cell": {"a": 4.501, "c": 8.673}, "sites": [["Li", "2c", "1/3", "2/3", 0.25], ["Ba", "2a", 0, 0, 0], ["P", "2d", "1/3", "2/3", 0.75]], "relaxed_in": "r²SCAN+rVV10", "starting_structure": "a calculated one from the Materials Project"}, "ground_state": {"method": "r²SCAN+rVV10", "program": "dft", "energy_above_hull_meV_per_atom": 0, "magnetic_order": "none"}, "run_times": {"this_property": ["r²SCAN+rVV10 single point with electric field gradients (6 atoms, 320 k-points): 9 s on 4 vCPUs (AMD EPYC)."]}}